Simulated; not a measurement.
{"formula": "NaTlUS3", "space_group": "P2_1/m", "property": "plasma frequency and Fermi velocity", "method": {"name": "r²SCAN+rVV10", "program": "The DFT code and BoltzTraP2 26.3.1", "known_error": "In our tests on 28 metals, its plasma frequencies missed the measured ones by 13% in the median and were mostly too high, most of all in the magnets Fe and FeSn, at 1.7 and 2.6 times the measured."}, "notes": ["BoltzTraP2 interpolated the bands from 512 irreducible k-points. The sums over the Fermi surface are at 300 K, without spin–orbit coupling. The plasma frequency is Drude's, unscreened. All electrons are taken to have one mean free path λ, which isn't calculated. Correlations that make electrons heavier are left out.", "In reality an actinide's 5f bands are much changed by spin–orbit coupling and by correlation, which are left out, so these figures are only a rough guide wherever those bands reach the Fermi level.", "These are the figures of the magnetic order that is given, and can change much with that order.", "The remaining notes are on the crystal's structure and ground state.", "A partly filled 5f shell has several states in r²SCAN, and a calculation can end in one that is up to 0.1 eV per atom above the lowest, with another gap and another ranking of the magnetic orders.", "The ground state's moments on uranium are the spins alone, without the orbital moments that spin–orbit coupling brings. The real moments on uranium, and their order, may be quite different, or they may vanish.", "r²SCAN puts the filled 5f levels of uranium too high and the empty ones too low, which can close a gap, and then makes its magnetic order unreliable.", "r²SCAN+rVV10 can give a metal moments that are too large, or that the real one lacks, and can choose the wrong order."], "caution": "Some of these results are doubtful; see the notes after them.", "values": {"plasma_frequency_eV": 0.28, "rms_fermi_velocity_1e5_m_per_s": 0.5, "resistivity_times_mean_free_path_1e-16_ohm_m2": 473, "lowest_plasma_frequency_eV": 0.1, "highest_plasma_frequency_eV": 0.45, "resistivity_times_mean_free_path_along_best_axis_1e-16_ohm_m2": 227, "resistivity_times_mean_free_path_along_worst_axis_1e-16_ohm_m2": null, "spin_polarisation_of_current_percent": 100}, "structure": {"cell": {"a": 7.705, "b": 4.06, "c": 9.637, "beta": 93.83}, "sites": [["Na", "2e", 0.235, 0.25, 0.4859], ["Tl", "2e", 0.9438, 0.25, 0.838], ["U", "2e", 0.5773, 0.25, 0.1869], ["S", "2e", 0.3145, 0.25, 0.9807], ["S", "2e", 0.5682, 0.25, 0.6754], ["S", "2e", 0.8767, 0.25, 0.3325]], "relaxed_in": "r²SCAN+rVV10", "starting_structure": "a calculated one from the Alexandria database"}, "ground_state": {"method": "r²SCAN+rVV10", "program": "dft", "energy_above_hull_meV_per_atom": 41, "magnetic_order": "ferromagnetic", "kind_of_order_is_decided_in_this_method": false}, "notes_on_the_results": {"notes": ["The plasma frequency is 0.45 eV along b, 0.14 at 5° from the normal to the ab plane and 0.10 at 5° from a, with a root mean square of 0.28.", "The resistivity times λ is 227 × 10⁻¹⁶ Ω m² along b, 787 at 5° from the normal to the ab plane and 1500 at 5° from a, with a harmonic mean of 473. A product of over 999 isn't given as a value, since it is only rough, and the k-mesh's noise can make it far too low.", "The mean plasma frequency is 0.28 eV for the majority spin and 0.00 eV for the minority spin, which add in squares. In these sums the two spins have 0.29 and 0.00 states per eV and atom. With one relaxation time, the current's spin polarisation is 100%, in favour of the majority spin.", "A plasma frequency under 0.2 eV may be mostly the k-mesh's noise.", "The remaining notes are on the crystal's structure and ground state.", "The magnetic order is undecided, since the lowest states are too close to rank with confidence.", "Spin–orbit coupling takes the ground state's density of states at the Fermi level from 0.33 to 0.45 per eV per atom."]}, "run_times": {"this_property": ["r²SCAN+rVV10 single point with band energies, 5 runs (12 atoms, 336 k-points, spin-polarised): from 42 s (bands at 74 k-points) to 83 s (bands at 186 k-points) on 16 vCPUs (Intel Xeon), summing to 5.3 min.", "BoltzTraP2, band interpolation and Boltzmann transport, 3 runs (12 atoms, 6 bands): from 2 s (74 irreducible k-points) to 3 s (512 irreducible k-points) on 4 vCPUs (AMD EPYC), summing to 8 s.", "Together these used 85 vCPU-minutes."]}}